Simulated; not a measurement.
{"formula": "InAl2N3", "space_group": "Cmc2_1", "property": "spin–orbit splittings at the band edges", "method": {"name": "r²SCAN with spin–orbit coupling", "program": "dft", "known_error": "In our tests on 11 semiconductors with no atom heavier than tellurium, r²SCAN's split-off energies were typically 5% under the measured ones (in Carrier and Wei, arXiv:cond-mat/0403409), while its gaps are usually too narrow, and its spin splittings have had only one test against measurement (Sakano et al., arXiv:1205.3005)."}, "notes": ["The bands, and so the gap, were made self-consistent with spin–orbit coupling, with no atom moved.", "The remaining notes are on the crystal's structure and ground state.", "The gap in r²SCAN is typically 20 to 30% too narrow, by our tests."], "values": {"r²SCAN_gap_without_the_coupling_eV": 2.75, "r²SCAN_gap_with_the_coupling_eV": 2.75, "valence_top_at": "Γ", "conduction_bottom_at": "Γ", "valence_spin_splitting_meV": 1, "valence_spin_splitting_coefficient_α_eV_Å": "under 0.05", "conduction_spin_splitting_meV": 0, "conduction_spin_splitting_coefficient_α_eV_Å": "under 0.05"}, "structure": {"cell": {"a": 9.76, "b": 5.612, "c": 5.199}, "sites": [["In", "4a", 0, 0.178, 0], ["Al", "8b", 0.1717, 0.3368, 0.4945], ["N", "4a", 0, 0.2014, 0.5799], ["N", "8b", 0.185, 0.3514, 0.13]], "relaxed_in": "r²SCAN", "starting_structure": "a calculated one from the Materials Project"}, "ground_state": {"method": "r²SCAN", "program": "dft", "energy_above_hull_meV_per_atom": 7, "magnetic_order": "none"}, "notes_on_the_results": {"notes": ["Without the coupling, the valence edge at Γ has three levels within 77 meV. With it, the second pair of levels there lies 64 meV lower than the first, and the third 80 meV lower. The closest fit to one threefold level has a split-off energy of 15 meV. That doesn't count as a value, since unrelated levels can fit so small an energy by chance.", "Without the coupling, the conduction edge isn't a threefold level that lies clear of the other bands, so it gets no split-off energy.", "Spins at the valence edge: the band's two branches lie within 1 meV of each other. Near Γ they have no splitting that is linear in k, or one with a coefficient under 0.05 eV Å.", "Spins at the conduction edge: the band's two branches lie within 1 meV of each other. Near Γ they have no splitting that is linear in k, or one with a coefficient under 0.05 eV Å."]}, "run_times": {"this_property": ["r²SCAN+SOC single point with band energies (12 atoms, 72 k-points, with a search for the band edges): 1.9 min on 16 vCPUs (AMD EPYC)."]}}